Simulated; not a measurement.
{"formula": "ErPdSn", "space_group": "Pnma", "property": "plasma frequency and Fermi velocity", "method": {"name": "r²SCAN", "program": "Our DFT code and BoltzTraP2 26.3.1", "known_error": "In our tests on 28 metals, its plasma frequencies missed the measured ones by 13% in the median and were mostly too high, most of all in the magnets Fe and FeSn, at 1.7 and 2.6 times the measured."}, "notes": ["BoltzTraP2 interpolated the bands from 2430 irreducible k-points. The sums over the Fermi surface are at 300 K, without spin–orbit coupling. The plasma frequency is Drude's, unscreened. All electrons are taken to have one mean free path λ, which isn't calculated. Correlations that make electrons heavier are left out.", "The remaining notes are on the crystal's structure and ground state.", "A real form can lie above another if it is made at high pressure or temperature. DFT can also misrank two forms, as r²SCAN puts rutile above anatase, and hcp Co above bcc.", "Er is calculated as trivalent, with its 4f electrons held in the core, so their moment and levels are left out. Its PAW file is pslibrary's, regenerated with an added f projector that was set by agreement with VASP.", "The ground state's values with spin–orbit coupling are our DFT code's without it, plus the changes that VASP finds in r²SCAN, since our DFT code can't add it with our PAW files that hold 4f electrons in the core."], "values": {"plasma_frequency_eV": 3.91, "rms_fermi_velocity_1e5_m_per_s": 5.63, "resistivity_times_mean_free_path_1e-16_ohm_m2": 18.9, "lowest_plasma_frequency_eV": 3.54, "highest_plasma_frequency_eV": 4.4, "resistivity_times_mean_free_path_along_best_axis_1e-16_ohm_m2": 14.7, "resistivity_times_mean_free_path_along_worst_axis_1e-16_ohm_m2": 26.8}, "structure": {"cell": {"a": 7.116, "b": 4.597, "c": 7.888}, "sites": [["Er", "4c", 0.0092, 0.25, 0.2081], ["Pd", "4c", 0.2962, 0.25, 0.9172], ["Sn", "4c", 0.1976, 0.25, 0.5884]], "relaxed_in": "r²SCAN", "starting_structure": "a calculated one from the Materials Project"}, "ground_state": {"method": "r²SCAN", "program": "our DFT code", "energy_above_hull_meV_per_atom": 14, "magnetic_order_without_4f_moments": "none"}, "notes_on_the_results": {"notes": ["The plasma frequency is 4.40 eV along b, 3.75 along a and 3.54 along c, with a root mean square of 3.91. On their own k-mesh, these sums have 0.40 states per eV and atom at the Fermi level.", "The resistivity times λ is 14.7 × 10⁻¹⁶ Ω m² along b, 18.7 along a and 26.8 along c, with a harmonic mean of 18.9.", "The remaining notes are on the crystal's structure and ground state.", "The crystal lies 14 meV per atom above another structure of this formula, one from the Materials Project in space group P-62m."]}, "run_times": {"this_property": ["Our DFT code, r²SCAN single point with band energies, 10 runs (12 atoms, 168 k-points): from 13 s (bands at 60 k-points) to 62 s (bands at 320 k-points) on 16 vCPUs, summing to 5.3 min.", "BoltzTraP2, band interpolation and Boltzmann transport, 5 runs (12 atoms, 6 bands): from 4 s (60 irreducible k-points) to 48 s (2,430 irreducible k-points) on 4 vCPUs (AMD EPYC), summing to 71 s.", "Together these used 90 vCPU-minutes."]}}